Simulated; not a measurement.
{"formula": "H3O2", "space_group": "C2/c", "property": "lattice thermal conductivity", "of": {"temperature_K": 600}, "method": {"name": "the phonons' Boltzmann equation with three-phonon, four-phonon and isotope scattering, and wave-like tunnelling between branches, on forces from r²SCAN+rVV10", "program": "The DFT code, phono3py 4.13 and FourPhonon 1.3, with our own scripts for the force constants", "known_error": "In our tests near 300 K, some in PBEsol, crystals that were too anharmonic for this method or had imaginary modes came out at 0.3 to 4 times the measured value."}, "notes": ["An element's sites are numbered in the order in which the structure lists them.", "Wavevectors q are in the reciprocal axes of the conventional cell.", "The remaining notes are on the crystal's structure and ground state.", "In a crystal of molecules, the gap in r²SCAN+rVV10 was typically 35 to 45% narrower than by G₀W₀ in our tests."], "caution": "Some of these results are doubtful; see the notes after them.", "structure": {"cell": {"a": 8.556, "b": 9.246, "c": 4.324, "beta": 116.48}, "sites": [["H", "8f", 0.1069, 0.1365, 0.0758], ["H", "8f", 0.114, 0.3349, 0.6106], ["H", "8f", 0.185, 0.4735, 0.486], ["O", "8f", 0.0105, 0.1738, 0.5923], ["O", "8f", 0.1948, 0.4175, 0.6891]], "relaxed_in": "r²SCAN+rVV10", "starting_structure": "a calculated one from the Materials Cloud three-dimensional crystals database, as copied in the data set Massive Atomic Diversity"}, "values": {"conductivity_W_per_m_K": null}, "ground_state": {"method": "r²SCAN+rVV10", "program": "dft", "energy_above_hull_meV_per_atom": 103, "magnetic_order": "none"}, "notes_on_the_results": {"notes": ["The conductivity isn't settled, since in displacements as large as thermal motion's at 600 K the cubic forces are 32.1% of the harmonic ones, and we trust force constants of the lattice at rest only up to 30%. The fitted force constants give no imaginary phonon.", "Its phonons' widths are on average 47.7% of their frequencies, counting none as over 100%, where we trust this perturbation theory only up to 8%. Without four-phonon scattering, whose calculated rates are unsure once they are so high, the mean width would be 8.7%. Much of the heat would pass by tunnelling between modes, which this method overestimates in a crystal of weakly bound layers, chains or molecules. The solution itself came to 3.51 W/(m K), as a mean over directions. That and the figures below may be far off, and count as no values. In our tests, crystals that were too anharmonic mostly came out at 0.4 to 0.9 times their measured conductivities, but CuI at 4 times. The force constants were fitted to the forces in 70 randomly displaced supercells, with Born charges found by perturbation theory with r²SCAN.", "By direction, the solution came to 3.21 W/(m K) along a, 3.43 along b and 3.17 along c, and its principal values are 2.73, 3.43 and 4.37. The lowest lies 31° from c. The lowest isn't settled, since much of it is tunnelling between modes, which this method overestimates across weakly bound layers or chains. The middle principal value, 3.43, may be too high, since 95% of it is tunnelling between modes, which this method overestimates across weakly bound chains or molecules.", "The heat capacity is 3.38 MJ/(m³ K). In displacements as large as classical thermal motion's, the cubic forces are 32% of the harmonic ones. The strongest bonds set that figure, which says little of a loosely held atom. Over all the modes, most of which carry little heat, the phonons' widths are on average 47.7% of their frequencies, and would be 8.7% without four-phonon scattering. Four-phonon collisions make 58% of the scattering of those that carry the heat.", "Half of the heat is carried by phonons below 87 cm⁻¹, and nine tenths below 367, in a spectrum that reaches 3472 and whose widest gap runs from 1711 to 2961. Half is carried by free paths of over 0.30 nm, in modes that hold 4.4% of the heat capacity. Half is carried by phonons that are faster than 2.1 km/s, and half by those that live longer than 0.16 ps. These medians follow whichever modes still carry the heat, so more scattering can raise them.", "By frequency, in steps of 100 cm⁻¹ from zero, the shares of the heat are 53, 13, 14, 14, 1, 0 and 1%, with 5% above 700. By branch, counted from the lowest at each wavevector, the first 6 carry 18, 22, 8, 3, 2 and 2%, and the other 54 together 45%.", "These are the 8 modes with the largest shares of the heat on this mesh of 270 wavevectors, each with its number of equivalent wavevectors, its frequency, speed and lifetime, and their joint share: branch 2 at q = (0, 1/3, 0), ×2, 36 cm⁻¹, 3.0 km/s, 1.4 ps, 2.6%; branch 1 at q = (1/5, 0, 0), ×2, 20 cm⁻¹, 2.8 km/s, 2.3 ps, 2.5%; branch 2 at q = (0, 1/3, 1/9), ×4, 40 cm⁻¹, 2.7 km/s, 0.85 ps, 1.9%; branch 2 at q = (1/5, 1/3, 0), ×4, 33 cm⁻¹, 2.1 km/s, 1.3 ps, 1.9%; branch 2 at q = (1/5, 0, −1/9), ×2, 19 cm⁻¹, 2.9 km/s, 1.4 ps, 1.7%; branch 3 at q = (1/5, 0, 0), ×2, 34 cm⁻¹, 3.6 km/s, 0.78 ps, 1.4%; branch 2 at q = (0, 0, 1/9), ×2, 21 cm⁻¹, 2.4 km/s, 1.5 ps, 1.3%; branch 1 at q = (0, 0, 1/9), ×2, 12 cm⁻¹, 2.3 km/s, 1.6 ps, 1.3%. The modes nearest Γ also stand for the longer waves that the mesh misses, so their shares, and those of the lowest frequencies, depend on the mesh. The four-phonon rates are sampled at random, so the lifetime and share of a mode that is scattered mostly that way can be far off.", "It would be 14% higher without four-phonon scattering, the same with one isotope of each element, and the same by relaxation times, which treat every collision as resisting the flow. Tunnelling between modes gives 94% of it, or 3.3 W/(m K), which is left out of the shares of the heat above. In grains of 100 nm, whose walls scatter every phonon, it is 3.51 W/(m K), or 100% as much. That includes 3.3 W/(m K) of tunnelling, which was calculated again with the walls' scattering added to the modes' widths. Of the heat in those grains, tunnelling aside, half is carried below 90 cm⁻¹ and nine tenths below 368, and the lowest three branches carry 47%. Tunnelling isn't calculated again for the mean values without four-phonon scattering and with one isotope of each element, but is held at 3.3 W/(m K).", "By the fitted force constants, the lowest optical mode at Γ is 71 cm⁻¹, with 92% of its kinetic energy on O (53% on O1 and 40% on O2); and the lowest mode of the waves that double the cell, at q = (1/2, 1/2, 0), is 46 cm⁻¹, with 92% of its kinetic energy on O (49% on O2 and 43% on O1). A mode can be low because its atoms are heavy, so these shares needn't show which atom is held most loosely.", "At 600 K its phonons are strongly damped. Heat then also shifts their frequencies, which is left out, and can change the value by a third or more. The widths and the four-phonon share may be too high, and the conductivity too low, since the crystal has stiff bonds, with phonons up to 3472 cm⁻¹, and where such bonds swing, as in a molecular ion, this method can overstate four-phonon scattering. Hydrogen's zero-point motion is large, and its effect on the force constants is left out. In our test, r²SCAN gave LiH 1.5 times its measured conductivity, and NaH 3 times a pressed pellet's.", "A separate calculation of its harmonic spectrum, by frozen waves, found no imaginary mode at its own wavevectors."]}, "run_times": {"this_property": ["Drawing of randomly displaced supercells: 2 s on 4 vCPUs (AMD EPYC).", "r²SCAN+rVV10 single point, 72 runs: from 4 s (60 atoms, 12 k-points) to 28 s (100 atoms, 6 k-points) on 16 vCPUs, summing to 9.7 min.", "r²SCAN+rVV10 single point, 2 runs (60 atoms, 6 k-points): 9 to 12 s each on 4 vCPUs (Intel Xeon).", "r²SCAN DFPT permittivity and Born charges with their ground state (20 atoms, 75 k-points, further k-points of its own for the field's response): 10 s on 16 vCPUs (Intel Xeon).", "phono3py and FourPhonon, phonon Boltzmann transport with three-phonon scattering and randomly sampled four-phonon processes, after a fit of force constants to given forces (20 atoms, 270 three-phonon q-points): 4.4 min on 16 vCPUs (AMD EPYC).", "Together these used 3.8 vCPU-hours."]}}